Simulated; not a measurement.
{"material": "Cu(111) on Al₂SiO₅(001) (andalusite structure)", "family": "metal films on oxides and halides", "design": {"metal": "Cu(111)", "substrate": "Al2SiO5(001)"}, "interface": "Cu(111) on Al₂SiO₅(001) (andalusite structure)", "metal_structure": "fcc", "model": "A clean film on a clean face, at 0 K. It is strained to a common cell with at least six of its atoms to a layer, and never to a smaller one or a multiple of that, even where the two lattices match, so it usually meets the face at many different sites. The work of adhesion is the work to part them, or twice the metal's surface energy if that is less. The contact angle follows from it by the Young–Dupré equation.", "method": "r²SCAN+rVV10 with PAW at 450 eV, in the DFT code. The learned potential PET-MAD searched for the face's reconstruction and the film's placing, and DFT relaxed the lowest that it found, with the ceramic's lower half held and the film's outer layers rigid. There is no dipole correction. Each material's crystal and surface energy, and an insulator's band edges, were calculated once beforehand, and aren't among this design's timed runs.", "check_against_measurements": {"summary": "The work of adhesion was compared with published wetting, mostly read at second hand (Harding 1970, Ogino 1973, Li 1992, Gladkikh 2015, and others). Nearly all is of liquid drops, whose works were divided by 0.78, the median ratio of the liquids' measured tensions to the calculated surface energies. On 46 pairs, changes were 0.73 J/m² off, against 0.84 for predicting none, but changes of substrate alone were no better than predicting none, and Fe, Co and Ni on silica came out about 1 J/m² too low. So the least change is supported only for a change of metal. A single contact angle, fitted to all pairs, does better, at 0.60. Pairs that reacted in the laboratory were left out, though some are allowed here, such as Ti on MgO. The angle was not scored, and the height and the barrier are unchecked. Three pairs that were found later, on Y₂O₃ and BaTiO₃, were missed by 0.4 to 0.6 J/m², and leave those figures nearly as they are. Only 16 of the listed crystals were compared, so the rest are unchecked, as are films of Sb, Bi and compounds.", "properties": {"work of adhesion": {"bar": "missed, with an error in a change of 0.73 J/m² where at most 0.45 was allowed, and 73% of signs right where 80% were needed", "least_change_taken_as_resolved": "0.8 J/m²"}}, "failed": {"a work of adhesion's change between two substrates": "an error in a change of 0.68 J/m², against a bar of 0.45 and 0.60 for predicting no change"}}, "work_of_adhesion_J_per_m2": 0.81, "work_to_part_J_per_m2": 0.81, "work_to_part_before_sides_relax_J_per_m2": 1.09, "work_to_part_by_PET_MAD_J_per_m2": 0.54, "given_back_as_sides_relax_J_per_m2": {"film": 0.05, "ceramic": 0.24}, "contact_angle_degrees": 124, "metal_surface_energy_J_per_m2": 1.85, "ceramic_surface_energy_mean_of_both_faces_J_per_m2": 1.87, "first_layer_above_highest_ceramic_atom_angstrom": 1.9, "first_layer_to_nearest_ceramic_atom": {"Cu–Al": {"least_angstrom": 2.46, "mean_angstrom": 3.49, "film_atoms": 23, "film_atoms_near_the_least": 6, "near_means_within_angstrom": 0.35}, "Cu–O": {"least_angstrom": 2.07, "mean_angstrom": 2.94, "film_atoms": 23, "film_atoms_near_the_least": 6, "near_means_within_angstrom": 0.35}, "Cu–Si": {"least_angstrom": 3.21, "mean_angstrom": 3.92, "film_atoms": 23, "film_atoms_near_the_least": 6, "near_means_within_angstrom": 0.35}}, "in_the_top_angstrom_of_a_cell_of_the_bare_face": "2 O and 1 Al", "area_angstrom2": 122.4, "film_principal_strains": [0.0242, -0.0536], "angle_as_laid_between_film_shortest_in_plane_bond_and_face_shortest_repeat_degrees": 23.5, "k_mesh": [3, 3, 1], "electron_barrier_with_HSE06_edges_eV": 3.68, "ceramic_HSE06_gap_on_its_mesh_eV": 6.85, "barrier_range_over_the_middle_atoms_eV": 0.47, "barrier_definition": "The bulk's HSE06 conduction edge, lined up on the electrostatic potential at the slab's middle atoms, less the slab's r²SCAN+rVV10 Fermi level. The range is the span of those atoms' line-ups. That span is between single sites of a thin, relaxed slab, and isn't the mean's error. In 173 test designs the innermost atoms alone moved the mean by at most about 0.25 eV.", "bulk_HSE06_and_r2SCAN_edges_seconds_on_16_CPUs": 148, "crystals": ["Al₂SiO₅ is indexed in Pnnm, with a = 7.768 Å, b = 7.879 Å, c = 5.551 Å, as DFT relaxed it. It started from the Crystallography Open Database's entry 2101671, which PET-MAD relaxed first."], "structure_relaxed_by_PET_MAD": {"cell_angstrom": [[7.768, 7.879, 0.0], [-7.768, 7.879, 0.0], [0.0, 0.0, 30.189]], "elements": ["Al", "Al", "O", "O", "O", "O", "Al", "Al", "Al", "Al", "Si", "Si", "Si", "Si", "O", "O", "O", "O", "O", "O", "O", "O", "O", "O", "O", "O", "O", "O", "O", "O", "Al", "Al", "Al", "Al", "O", "O", "O", "O", "Al", "Al", "Al", "Al", "Si", "Si", "Si", "Si", "O", "O", "O", "O", "O", "O", "O", "O", "O", "O", "O", "O", "O", "O", "O", "O", "Al", "Al", "Al", "Al", "O", "O", "O", "O", "Al", "Al", "Al", "Al", "Si", "Si", "Si", "Si", "O", "O", "O", "O", "O", "O", "O", "O", "O", "O", "O", "O", "O", "O", "O", "O", "Al", "Al", "Al", "Al", "O", "O", "O", "O", "Al", "Al", "Al", "Al", "Si", "Si", "Si", "Si", "O", "O", "O", "O", "O", "O", "O", "O", "O", "O", "O", "O", "O", "O", "O", "O", "Al", "Al", "Cu", "Cu", "Cu", "Cu", "Cu", "Cu", "Cu", "Cu", "Cu", "Cu", "Cu", "Cu", "Cu", "Cu", "Cu", "Cu", "Cu", "Cu", "Cu", "Cu", "Cu", "Cu", "Cu", "Cu", "Cu", "Cu", "Cu", "Cu", "Cu", "Cu", "Cu", "Cu", "Cu", "Cu", "Cu", "Cu", "Cu", "Cu", "Cu", "Cu", "Cu", "Cu", "Cu", "Cu", "Cu", "Cu", "Cu", "Cu", "Cu", "Cu", "Cu", "Cu", "Cu", "Cu", "Cu", "Cu", "Cu", "Cu", "Cu", "Cu", "Cu", "Cu", "Cu", "Cu", "Cu", "Cu", "Cu", "Cu", "Cu", "Cu", "Cu", "Cu", "Cu", "Cu", "Cu", "Cu", "Cu", "Cu", "Cu", "Cu", "Cu", "Cu", "Cu", "Cu", "Cu", "Cu", "Cu", "Cu", "Cu", "Cu", "Cu", "Cu"], "positions_angstrom": [[3.882, 3.94, 5.781], [3.882, 11.819, 5.781], [-2.428, 12.828, 5.5], [-2.428, 4.949, 5.5], [2.424, 2.93, 5.5], [2.424, 10.809, 5.5], [-3.026, 8.947, 7.112], [4.742, 8.947, 7.112], [3.022, 6.811, 7.112], [-4.746, 6.811, 7.112], [-1.912, 13.731, 6.768], [-1.912, 5.852, 6.768], [1.908, 2.027, 6.769], [1.908, 9.906, 6.769], [-3.162, 10.683, 6.947], [4.606, 10.683, 6.947], [3.159, 5.075, 6.948], [-4.609, 5.075, 6.948], [4.769, 7.152, 6.786], [-2.999, 7.152, 6.786], [-4.774, 8.607, 6.786], [2.995, 8.607, 6.786], [-0.511, 14.475, 6.926], [-0.511, 6.596, 6.926], [0.507, 1.283, 6.926], [0.507, 9.162, 6.926], [2.207, 2.88, 8.186], [2.207, 10.759, 8.186], [-2.21, 12.879, 8.186], [-2.21, 5.0, 8.186], [3.883, 3.939, 8.313], [3.883, 11.818, 8.313], [7.766, 7.879, 8.181], [-0.002, 7.879, 8.181], [-1.839, 8.869, 8.385], [5.929, 8.869, 8.385], [1.835, 6.888, 8.385], [-5.933, 6.888, 8.385], [1.029, 2.822, 9.602], [1.029, 10.701, 9.602], [-1.031, 12.936, 9.601], [-1.031, 5.057, 9.601], [1.882, 5.896, 9.686], [1.882, 13.775, 9.686], [-1.884, 9.861, 9.685], [-1.884, 1.982, 9.685], [0.576, 1.08, 9.642], [0.576, 8.959, 9.642], [-0.577, 14.678, 9.642], [-0.577, 6.799, 9.642], [0.799, 4.712, 9.605], [0.799, 12.591, 9.605], [-0.801, 11.046, 9.603], [-0.801, 3.167, 9.603], [3.291, 5.039, 9.689], [-4.477, 5.039, 9.689], [-3.293, 10.719, 9.689], [4.476, 10.719, 9.689], [1.781, 6.835, 10.994], [-5.987, 6.835, 10.994], [-1.781, 8.924, 10.994], [5.987, 8.924, 10.994], [0.0, 0.0, 11.006], [-0.0, 7.879, 11.006], [3.884, 3.94, 11.097], [-3.884, 3.94, 11.097], [-2.103, 12.863, 11.109], [-2.103, 4.984, 11.109], [2.103, 2.895, 11.109], [2.103, 10.774, 11.109], [-2.864, 8.981, 12.472], [4.902, 8.986, 12.468], [2.861, 6.772, 12.473], [-4.905, 6.777, 12.474], [5.783, 5.92, 12.422], [-1.98, 5.915, 12.431], [-5.787, 9.843, 12.429], [1.982, 9.84, 12.425], [-3.294, 10.74, 12.46], [4.476, 10.745, 12.456], [3.289, 5.011, 12.459], [-4.477, 5.016, 12.461], [4.686, 7.099, 12.475], [-3.079, 7.096, 12.481], [-4.689, 8.662, 12.483], [3.078, 8.66, 12.486], [-0.585, 14.666, 12.436], [-0.584, 6.787, 12.437], [0.586, 1.091, 12.438], [0.585, 8.97, 12.437], [2.018, 2.919, 13.757], [2.03, 10.806, 13.742], [-2.036, 12.837, 13.742], [-2.02, 4.963, 13.761], [3.879, 3.936, 13.886], [-3.89, 3.941, 13.884], [7.763, 7.882, 13.836], [0.008, 7.873, 13.838], [-1.701, 8.925, 13.908], [6.07, 8.943, 13.895], [1.697, 6.815, 13.906], [-6.065, 6.835, 13.913], [0.885, 2.854, 15.114], [0.896, 10.737, 15.088], [-0.89, 12.9, 15.075], [-0.908, 5.027, 15.136], [2.016, 5.913, 15.258], [-5.754, 5.918, 15.255], [-2.01, 9.843, 15.247], [5.74, 9.838, 15.248], [0.654, 1.104, 15.243], [0.684, 8.991, 15.222], [-0.681, 14.644, 15.217], [-0.659, 6.779, 15.244], [0.881, 4.68, 15.322], [0.89, 12.559, 15.277], [-0.887, 11.083, 15.271], [-0.899, 3.196, 15.318], [3.411, 5.18, 15.154], [-4.353, 5.192, 15.158], [-3.412, 10.565, 15.155], [4.343, 10.568, 15.146], [1.699, 6.857, 16.569], [-6.139, 6.804, 16.586], [-1.625, 8.958, 16.58], [6.061, 8.886, 16.546], [7.742, 7.864, 16.477], [0.009, 7.9, 16.48], [3.09, 9.756, 18.487], [3.47, 12.134, 18.452], [1.415, 13.507, 18.391], [-0.636, 14.843, 18.688], [5.144, 8.377, 18.308], [5.849, 13.145, 18.416], [3.834, 14.519, 18.533], [1.785, 15.906, 18.482], [-0.211, 17.26, 18.557], [5.486, 10.78, 18.518], [6.144, 15.533, 18.54], [4.1, 16.934, 18.519], [2.085, 18.298, 18.452], [7.85, 11.779, 18.488], [8.541, 16.637, 18.684], [6.502, 17.948, 18.369], [4.471, 19.338, 18.477], [2.442, 20.664, 18.515], [8.153, 14.188, 18.516], [1.099, 11.109, 18.425], [-0.949, 12.476, 18.462], [4.812, 21.733, 18.523], [10.524, 15.206, 18.301], [3.741, 8.345, 20.396], [4.073, 10.765, 20.56], [2.048, 12.151, 20.5], [0.036, 13.478, 20.584], [-2.035, 14.879, 20.616], [6.44, 11.783, 20.557], [4.418, 13.16, 20.545], [2.374, 14.528, 20.549], [0.372, 15.911, 20.611], [6.079, 9.376, 20.542], [6.773, 14.185, 20.565], [4.74, 15.568, 20.579], [2.718, 16.932, 20.556], [0.698, 18.315, 20.581], [9.164, 15.218, 20.577], [7.095, 16.583, 20.611], [5.107, 17.968, 20.524], [3.068, 19.326, 20.554], [8.804, 12.828, 20.564], [1.741, 9.762, 20.626], [7.445, 18.957, 20.49], [5.431, 20.358, 20.56], [3.385, 21.73, 20.538], [4.357, 7.005, 22.633], [4.695, 9.403, 22.633], [2.668, 10.773, 22.633], [0.642, 12.143, 22.633], [-1.384, 13.514, 22.633], [7.059, 10.43, 22.633], [5.033, 11.801, 22.633], [3.006, 13.171, 22.633], [0.98, 14.541, 22.633], [-1.047, 15.912, 22.633], [7.397, 12.828, 22.633], [5.37, 14.199, 22.633], [3.344, 15.569, 22.633], [1.318, 16.939, 22.633], [9.761, 13.856, 22.633], [7.735, 15.226, 22.633], [5.708, 16.597, 22.633], [3.682, 17.967, 22.633], [1.655, 19.337, 22.633], [10.099, 16.254, 22.633], [8.072, 17.624, 22.633], [6.046, 18.995, 22.633], [4.019, 20.365, 22.633], [3.231, 9.517, 24.689], [3.569, 11.915, 24.689], [1.543, 13.285, 24.689], [-0.484, 14.656, 24.689], [5.258, 8.147, 24.689], [5.933, 12.943, 24.689], [3.907, 14.313, 24.689], [1.88, 15.683, 24.689], [-0.146, 17.053, 24.689], [5.596, 10.545, 24.689], [6.271, 15.341, 24.689], [4.245, 16.711, 24.689], [2.218, 18.081, 24.689], [7.96, 11.572, 24.689], [8.635, 16.368, 24.689], [6.609, 17.739, 24.689], [4.582, 19.109, 24.689], [2.556, 20.479, 24.689], [8.298, 13.97, 24.689], [1.205, 10.887, 24.689], [-0.822, 12.258, 24.689], [4.92, 21.507, 24.689], [10.662, 14.998, 24.689]]}, "structure_relaxed_by_DFT": {"cell_angstrom": [[7.768, 7.879, 0.0], [-7.768, 7.879, 0.0], [0.0, 0.0, 30.189]], "elements": ["Al", "Al", "O", "O", "O", "O", "Al", "Al", "Al", "Al", "Si", "Si", "Si", "Si", "O", "O", "O", "O", "O", "O", "O", "O", "O", "O", "O", "O", "O", "O", "O", "O", "Al", "Al", "Al", "Al", "O", "O", "O", "O", "Al", "Al", "Al", "Al", "Si", "Si", "Si", "Si", "O", "O", "O", "O", "O", "O", "O", "O", "O", "O", "O", "O", "O", "O", "O", "O", "Al", "Al", "Al", "Al", "O", "O", "O", "O", "Al", "Al", "Al", "Al", "Si", "Si", "Si", "Si", "O", "O", "O", "O", "O", "O", "O", "O", "O", "O", "O", "O", "O", "O", "O", "O", "Al", "Al", "Al", "Al", "O", "O", "O", "O", "Al", "Al", "Al", "Al", "Si", "Si", "Si", "Si", "O", "O", "O", "O", "O", "O", "O", "O", "O", "O", "O", "O", "O", "O", "O", "O", "Al", "Al", "Cu", "Cu", "Cu", "Cu", "Cu", "Cu", "Cu", "Cu", "Cu", "Cu", "Cu", "Cu", "Cu", "Cu", "Cu", "Cu", "Cu", "Cu", "Cu", "Cu", "Cu", "Cu", "Cu", "Cu", "Cu", "Cu", "Cu", "Cu", "Cu", "Cu", "Cu", "Cu", "Cu", "Cu", "Cu", "Cu", "Cu", "Cu", "Cu", "Cu", "Cu", "Cu", "Cu", "Cu", "Cu", "Cu", "Cu", "Cu", "Cu", "Cu", "Cu", "Cu", "Cu", "Cu", "Cu", "Cu", "Cu", "Cu", "Cu", "Cu", "Cu", "Cu", "Cu", "Cu", "Cu", "Cu", "Cu", "Cu", "Cu", "Cu", "Cu", "Cu", "Cu", "Cu", "Cu", "Cu", "Cu", "Cu", "Cu", "Cu", "Cu", "Cu", "Cu", "Cu", "Cu", "Cu", "Cu", "Cu", "Cu", "Cu", "Cu", "Cu"], "positions_angstrom": [[3.882, 3.94, 5.781], [3.882, 11.819, 5.781], [-2.428, 12.828, 5.5], [-2.428, 4.949, 5.5], [2.424, 2.93, 5.5], [2.424, 10.809, 5.5], [-3.026, 8.947, 7.112], [4.742, 8.947, 7.112], [3.022, 6.811, 7.112], [-4.746, 6.811, 7.112], [-1.912, 13.731, 6.768], [-1.912, 5.852, 6.768], [1.908, 2.027, 6.769], [1.908, 9.906, 6.769], [-3.162, 10.683, 6.947], [4.606, 10.683, 6.947], [3.159, 5.075, 6.948], [-4.609, 5.075, 6.948], [4.769, 7.152, 6.786], [-2.999, 7.152, 6.786], [-4.774, 8.607, 6.786], [2.995, 8.607, 6.786], [-0.511, 14.475, 6.926], [-0.511, 6.596, 6.926], [0.507, 1.283, 6.926], [0.507, 9.162, 6.926], [2.207, 2.88, 8.186], [2.207, 10.759, 8.186], [-2.21, 12.879, 8.186], [-2.21, 5.0, 8.186], [3.883, 3.939, 8.313], [3.883, 11.818, 8.313], [7.766, 7.879, 8.181], [-0.002, 7.879, 8.181], [-1.839, 8.869, 8.385], [5.929, 8.869, 8.385], [1.835, 6.888, 8.385], [-5.933, 6.888, 8.385], [1.029, 2.822, 9.602], [1.029, 10.701, 9.602], [-1.031, 12.936, 9.601], [-1.031, 5.057, 9.601], [1.882, 5.896, 9.686], [1.882, 13.775, 9.686], [-1.884, 9.861, 9.685], [-1.884, 1.982, 9.685], [0.576, 1.08, 9.642], [0.576, 8.959, 9.642], [-0.577, 14.678, 9.642], [-0.577, 6.799, 9.642], [0.799, 4.712, 9.605], [0.799, 12.591, 9.605], [-0.801, 11.046, 9.603], [-0.801, 3.167, 9.603], [3.291, 5.039, 9.689], [-4.477, 5.039, 9.689], [-3.293, 10.719, 9.689], [4.476, 10.719, 9.689], [1.781, 6.835, 10.994], [-5.987, 6.835, 10.994], [-1.781, 8.924, 10.994], [5.987, 8.924, 10.994], [0.0, 0.0, 11.006], [0.0, 7.879, 11.006], [3.884, 3.94, 11.097], [-3.884, 3.94, 11.097], [-2.103, 12.863, 11.109], [-2.103, 4.984, 11.109], [2.103, 2.895, 11.109], [2.103, 10.774, 11.109], [-2.864, 8.985, 12.475], [4.902, 8.991, 12.47], [2.866, 6.766, 12.471], [-4.903, 6.772, 12.474], [5.786, 5.92, 12.425], [-1.979, 5.918, 12.429], [-5.787, 9.84, 12.429], [1.983, 9.839, 12.426], [-3.296, 10.738, 12.452], [4.471, 10.744, 12.45], [3.298, 5.013, 12.451], [-4.471, 5.019, 12.452], [4.686, 7.099, 12.479], [-3.081, 7.097, 12.48], [-4.685, 8.66, 12.478], [3.083, 8.658, 12.479], [-0.585, 14.666, 12.428], [-0.584, 6.788, 12.429], [0.586, 1.09, 12.428], [0.587, 8.97, 12.428], [2.024, 2.916, 13.756], [2.034, 10.807, 13.74], [-2.03, 12.829, 13.738], [-2.019, 4.959, 13.752], [3.891, 3.935, 13.881], [-3.888, 3.943, 13.88], [7.764, 7.882, 13.832], [0.008, 7.875, 13.833], [-1.699, 8.925, 13.897], [6.068, 8.945, 13.884], [1.704, 6.812, 13.888], [-6.063, 6.832, 13.899], [0.888, 2.846, 15.108], [0.899, 10.733, 15.085], [-0.883, 12.9, 15.071], [-0.882, 5.028, 15.1], [2.03, 5.913, 15.241], [-5.75, 5.921, 15.246], [-2.006, 9.838, 15.243], [5.741, 9.841, 15.238], [0.649, 1.102, 15.22], [0.685, 8.99, 15.199], [-0.676, 14.641, 15.198], [-0.642, 6.772, 15.222], [0.897, 4.675, 15.312], [0.895, 12.556, 15.28], [-0.881, 11.081, 15.274], [-0.893, 3.2, 15.312], [3.429, 5.184, 15.139], [-4.346, 5.199, 15.145], [-3.409, 10.562, 15.147], [4.343, 10.571, 15.136], [1.71, 6.863, 16.542], [-6.14, 6.814, 16.568], [-1.616, 8.942, 16.563], [6.063, 8.886, 16.531], [7.736, 7.864, 16.462], [0.035, 7.892, 16.465], [3.095, 9.731, 18.462], [3.468, 12.11, 18.434], [1.416, 13.48, 18.382], [-0.628, 14.826, 18.662], [5.143, 8.353, 18.304], [5.837, 13.125, 18.455], [3.828, 14.496, 18.521], [1.793, 15.891, 18.455], [-0.207, 17.25, 18.54], [5.487, 10.756, 18.504], [6.143, 15.515, 18.513], [4.103, 16.91, 18.51], [2.096, 18.284, 18.442], [7.852, 11.763, 18.48], [8.54, 16.616, 18.666], [6.502, 17.934, 18.361], [4.463, 19.314, 18.452], [2.436, 20.647, 18.502], [8.15, 14.168, 18.509], [1.1, 11.093, 18.445], [-0.945, 12.45, 18.469], [4.816, 21.701, 18.485], [10.529, 15.18, 18.3], [3.737, 8.334, 20.408], [4.075, 10.743, 20.539], [2.055, 12.137, 20.5], [0.038, 13.467, 20.564], [-2.037, 14.864, 20.583], [6.443, 11.764, 20.543], [4.416, 13.139, 20.538], [2.375, 14.513, 20.523], [0.376, 15.893, 20.587], [6.089, 9.361, 20.525], [6.772, 14.169, 20.56], [4.744, 15.55, 20.554], [2.717, 16.914, 20.539], [0.701, 18.3, 20.567], [9.164, 15.204, 20.562], [7.093, 16.568, 20.587], [5.108, 17.95, 20.51], [3.071, 19.309, 20.538], [8.806, 12.815, 20.547], [1.741, 9.747, 20.601], [7.445, 18.943, 20.499], [5.427, 20.343, 20.542], [3.391, 21.716, 20.512], [4.352, 7.022, 22.608], [4.69, 9.42, 22.608], [2.663, 10.79, 22.608], [0.637, 12.16, 22.608], [-1.39, 13.53, 22.608], [7.054, 10.447, 22.608], [5.027, 11.818, 22.608], [3.001, 13.188, 22.608], [0.974, 14.558, 22.608], [-1.052, 15.928, 22.608], [7.392, 12.845, 22.608], [5.365, 14.216, 22.608], [3.339, 15.586, 22.608], [1.312, 16.956, 22.608], [9.756, 13.873, 22.608], [7.729, 15.243, 22.608], [5.703, 16.614, 22.608], [3.676, 17.984, 22.608], [1.65, 19.354, 22.608], [10.094, 16.271, 22.608], [8.067, 17.641, 22.608], [6.041, 19.012, 22.608], [4.014, 20.382, 22.608], [3.226, 9.534, 24.664], [3.564, 11.932, 24.664], [1.537, 13.302, 24.664], [-0.489, 14.672, 24.664], [5.252, 8.164, 24.664], [5.928, 12.96, 24.664], [3.902, 14.33, 24.664], [1.875, 15.7, 24.664], [-0.151, 17.07, 24.664], [5.59, 10.562, 24.664], [6.266, 15.358, 24.664], [4.239, 16.728, 24.664], [2.213, 18.098, 24.664], [7.954, 11.589, 24.664], [8.63, 16.385, 24.664], [6.604, 17.756, 24.664], [4.577, 19.126, 24.664], [2.551, 20.496, 24.664], [8.292, 13.987, 24.664], [1.2, 10.904, 24.664], [-0.827, 12.274, 24.664], [4.915, 21.524, 24.664], [10.656, 15.015, 24.664]]}, "run_times": ["search of a film's placings with PET-MAD (220 atoms): 185 s on 16 vCPUs (AMD EPYC).", "r²SCAN+rVV10 relaxation of a slab, 5 runs (92 to 220 atoms): 128 to 1,275 s each on 16 vCPUs (AMD EPYC, Intel Xeon).", "r²SCAN+rVV10 levels of a slab (220 atoms): 385 s on 16 vCPUs (AMD EPYC)."]}